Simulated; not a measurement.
{"formula": "HfTi2Ga", "space_group": "P4/mmm", "property": "orbital make-up of the electronic states", "method": {"name": "r²SCAN, with Löwdin's projections of the states", "program": "our DFT code", "known_error": "In our tests on 61 crystals, our DFT code and VASP agreed within 0.05 eV on a centre and 1 point on a share nine times in ten, but another choice of orbitals often changes a share by 10 to 60% of itself, and typically moves a centre by 0.1 eV, or by 0.3 for an early metal's d and 0.7 for a metal's p."}, "notes": ["Our DFT code projects the states on free atoms' orbitals, made orthogonal by Löwdin's method, and our own script averages over energy, so counts and shares are approximate.", "A shell's centre is the mean energy of the middle 80% of its filled states, over all its element's atoms, and its marks are the means around their 10% and 90% points. Its count includes its share of the bonds, so a formally empty shell has one too.", "Energies are from the Fermi level, and states are counted down to −17 eV. A shell may have gaps between its marks, so its centre is a mean and needn't be a level. Weight in a distant band can pull a mark far out, and the centre too.", "Densities of states are of both spins, and are converged to about 5%, except beside narrow peaks and in dips. Those at the Fermi level are averaged over about 0.1 eV, so beside a steep edge they take in its tail.", "The rest of the states lies in shells that aren't named, such as most elements' outer s, or in no orbital, as between the atoms. Most metals' empty p shells aren't projected on, so their neighbours' counts and shares take in part of that weight.", "These states are calculated without spin–orbit coupling, which would split Hf 5d.", "The remaining notes are on the crystal's structure and ground state.", "r²SCAN can give a metal moments that are too large, or that the real one lacks, and can choose the wrong order."], "structure": {"cell": {"a": 4.129, "c": 4.107}, "sites": [["Hf", "1a", 0, 0, 0], ["Ti", "2e", 0, 0.5, 0.5], ["Ga", "1c", 0.5, 0.5, 0]], "relaxed_in": "r²SCAN", "starting_structure": "a calculated one from the Alexandria database"}, "values": {"filled_shells": {"Hf 5d": {"electrons_per_atom": 3.2, "centre_eV": -1.81, "lower_mark_eV": -4.7, "upper_mark_eV": -0.4}, "Ti 3d": {"electrons_per_atom": 2.9, "centre_eV": -1.31, "lower_mark_eV": -3.3, "upper_mark_eV": -0.3}, "Ga 4s": {"electrons_per_atom": 1.1, "centre_eV": -7.09, "lower_mark_eV": -8.2, "upper_mark_eV": -4.7}, "Ga 4p": {"electrons_per_atom": 2.6, "centre_eV": -2.7, "lower_mark_eV": -4.6, "upper_mark_eV": -1.3}}, "states_at_the_fermi_level_per_eV_per_atom": 0.74, "mean_states_per_eV_per_atom_in_ranges_from_the_fermi_level": {"−1.5 to 0 eV": 0.88, "−0.3 to 0 eV": 0.81, "0 to 0.3 eV": 0.71, "0 to 1.5 eV": 0.89}, "shares_at_the_fermi_level_percent": {"Ti 3d": 60, "Hf 5d": 24, "Ga 4p": 6, "the rest": 9}, "states_at_the_fermi_level_per_eV_per_atom_of_its_element": {"Hf 5d": 0.71, "Ti 3d": 0.89, "Ga 4s": 0.012, "Ga 4p": 0.19}}, "ground_state": {"method": "r²SCAN", "program": "our DFT code", "energy_above_hull_meV_per_atom": 74, "magnetic_order": "antiferromagnetic"}, "notes_on_the_results": {"notes": ["Within 1.5 eV of the Fermi level the density of states, per eV and atom and averaged over about 0.1 eV, is highest (1.64) at +0.70 eV. It stays above half of that from +0.23 to +1.03 eV. Within 1.5 eV of the Fermi level it is lowest (0.27) at +1.25 eV."]}, "run_times": {"this_property": ["Our DFT code, r²SCAN single point with density of states (8 atoms, 405 k-points, 2,048-point k-mesh for the density of states, spin-polarised): 27 s on 16 vCPUs (Intel Xeon)."]}}